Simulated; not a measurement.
{"formula": "Ba5V5O14", "space_group": "C2/m", "property": "orbital make-up of the electronic states", "method": {"name": "r²SCAN+U (U = 1 eV on V), with Löwdin's projections of the states", "program": "our DFT code", "known_error": "In our tests on eleven compounds of Cr to Ni, VASP's U, which acts on other orbitals than our DFT code's, gave the d states 1 to 9 points more of the valence edge, in one made the lowest empty state another band's, and moved the d states' centre up by up to 0.4 eV and the anion's p down by up to 0.6 in the five where those were compared, while another choice of orbitals often changes a share by 10 to 60% of itself."}, "notes": ["Our DFT code projects the states on free atoms' orbitals, made orthogonal by Löwdin's method, and our own script averages over energy, so counts and shares are approximate.", "A shell's centre is the mean energy of the middle 80% of its filled states, over all its element's atoms, and its marks are the means around their 10% and 90% points. Its count includes its share of the bonds, so a formally empty shell has one too.", "What a shell has below the lowest energy that is counted, as in the 2s bands of N, O and F, is left out, so its count can be short.", "Energies are from the valence-band top, and states are counted down to −12 eV, or −17 for Ba 5p. A shell may have gaps between its marks, so its centre is a mean and needn't be a level. Weight in a distant band can pull a mark far out, and the centre too.", "The U lowers the filled states of the shell that it acts on and raises the empty ones, so these figures depend on its size.", "The shares of the highest filled and the lowest empty state are means over any states that are degenerate with them. Those within 0.3 eV can differ, since a flatter band nearby can outweigh that state.", "The rest of the states lies in shells that aren't named, such as most elements' outer s, or in no orbital, as between the atoms. Most metals' empty p shells aren't projected on, so their neighbours' counts and shares take in part of that weight.", "The empty d shell of Ba is projected on for the shares, and not for the counts.", "The d shell of Ba is wide enough to take in part of the neighbours' states, so its weight in the filled states can be too high.", "These states are calculated without spin–orbit coupling, which would split Ba 5p.", "The remaining notes are on the crystal's structure and ground state.", "In our tests on oxides, the gap in r²SCAN with a U missed measured ones by 0.5 eV on average, and was about as often too wide as too narrow.", "r²SCAN+U can choose the wrong magnetic order, or give one to a crystal that really has none.", "With a U, an order of the d orbitals can distort a crystal far more than it really does."], "caution": "The crystal's structure or ground state is in some doubt; see the notes after the results.", "structure": {"cell": {"a": 10.06, "b": 5.773, "c": 12.056, "beta": 90.17}, "sites": [["Ba", "2a", 0, 0, 0], ["Ba", "4i", 0.3331, 0, 0.5701], ["Ba", "4i", 0.3337, 0, 0.2395], ["V", "2c", 0, 0, 0.5], ["V", "4i", 0.0019, 0, 0.2873], ["V", "4i", 0.3324, 0, 0.8689], ["O", "4i", 0.1545, 0, 0.3963], ["O", "4i", 0.1696, 0, 0.816], ["O", "4i", 0.3332, 0, 0.009], ["O", "8j", 0.0761, 0.2268, 0.6016], ["O", "8j", 0.0861, 0.2554, 0.1839]], "relaxed_in": "r²SCAN+U (U = 1 eV on V)", "starting_structure": "a calculated one from the Materials Project"}, "values": {"filled_shells": {"Ba 5p": {"electrons_per_atom": 5.9, "centre_eV": -13.13, "lower_mark_eV": -13.9, "upper_mark_eV": -11.9}, "V 3d": {"electrons_per_atom": 3.1, "centre_eV": -3.95, "lower_mark_eV": -6.6, "upper_mark_eV": -0.4}, "O 2p": {"electrons_per_atom": 5.0, "centre_eV": -4.82, "lower_mark_eV": -6.5, "upper_mark_eV": -3.0}}, "shares_within_0.3_eV_of_the_valence_band_top_percent": {"V 3d": 75, "O 2p": 22, "Ba 5d": 2, "the rest": 2}, "shares_within_0.3_eV_of_the_conduction_band_bottom_percent": {"V 3d": 69, "O 2p": 26, "Ba 5d": 2, "the rest": 3}, "shares_of_the_highest_filled_state_percent": {"V 3d": 69, "O 2p": 28, "Ba 5d": 2, "the rest": 2}, "shares_of_the_lowest_empty_state_percent": {"V 3d": 70, "O 2p": 25, "Ba 5d": 3, "the rest": 3}, "other_spins_edge_below_the_valence_band_top_eV": 2.21, "other_spins_edge_above_the_conduction_band_bottom_eV": 0.47, "top_and_bottom_have_opposite_spins": false}, "ground_state": {"method": "r²SCAN+U", "program": "our DFT code", "energy_above_hull_meV_per_atom": 3, "magnetic_order": "ferromagnetic", "kind_of_order_is_decided_in_this_method": false}, "notes_on_the_results": {"notes": ["The highest energy at which Ba 5p holds most of the states is −12.59 eV, and the next band begins 5.30 eV above that.", "The remaining notes are on the crystal's structure and ground state.", "The crystal's structure is within 0.1 Å of space group P-3m1.", "The crystal's relaxation began in space group P-3m1 with 24 atoms in the primitive cell, and didn't keep that symmetry.", "The lowest calculated mixture of competing phases rests on the fitted energy of V, with which that metal's compounds are usually off by 0.1 eV for each of its atoms, and seldom by over 0.3. Alloys and other metal-rich compounds of V are left out in r²SCAN+U, and one of them might lower the mixture.", "The magnetic order is undecided, since the lowest states are too close to rank with confidence.", "The electrons with a U may settle in several states, and this is the lowest that a search found in this cell."]}, "run_times": {"this_property": ["Our DFT code, r²SCAN+U single point with density of states, 2 runs (24 atoms, 108 k-points, 605-point k-mesh for the density of states, spin-polarised): 1.9 to 2.7 min each on 16 vCPUs (AMD EPYC).", "Of these, the runs added for the analysis of the shells used 43 vCPU-minutes.", "Of these, the runs added for the analysis of the band edges used 30 vCPU-minutes."]}}